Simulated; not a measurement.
{"formula": "Ga2O3", "crystal": "β-Ga2O3", "space_group": "C2/m", "property": "how much a point defect lowers the lattice thermal conductivity", "of": {"defect": "C on O's site", "site": "4i (0.4963, 0, 0.7561)", "charge": 4, "unpaired_electrons": 0, "guest's_distance_from_that_site_in_r²SCAN_Å": 2.87, "masses_amu": {"C": 12.0, "O": 16.0}, "1e20_per_cm3_as_percent_of_the_atoms": 0.11}, "series": ["Defects on O's site in β-Ga2O3, at a charge of +4, as scatterers of heat", "C on O's site in β-Ga2O3, at each charge, as a scatterer of heat", "C on O's site in different crystals, at a charge of +4, as a scatterer of heat"], "method": {"programs": "VASP 6.6.1 for the forces, phono3py 4.13 for three-phonon scattering and the Boltzmann equation, FourPhonon 1.3 for four-phonon scattering, and our own scripts for the sum over the three lowest branches, isotope scattering (by Tamura's formula), relaxations, force constants and T-matrix", "steps": ["The defect's spin and starting structure were taken from a separate search of ours in VASP, among several structures.", "It was relaxed in r²SCAN in supercells of 90 and 160 sites, and from r²SCAN's structure in HSE06 and in PBEsol in 90, each at that method's own lattice constants, in a uniform background charge. Its distances and stretching constants are given for the large supercell in r²SCAN, and for the small one in the other two.", "In each of those, force constants were calculated for the guest and its first neighbours, and for any far-moved or spin-bearing atoms and their neighbours, by moves of ±0.02 Å, with symmetry used for equivalent atoms. In r²SCAN's small supercell that was done for the nearest 28 atoms, out to about the second neighbours, and every method takes the outer ones' part from there. In r²SCAN's large supercell it was also done for 6 atoms at the ends of the bonds beyond those that the strain weakens most, and every method takes their part from there. HSE06 and PBEsol take the change from the small supercell to the large one from r²SCAN. Further out, to about 9 Å, the change in the force constants comes from the defect's strain and the pure crystal's third-order constants.", "Each phonon's rate of scattering is the T-matrix's, which holds to all orders for one defect in an endless crystal (after Mingo and others, 2010). It's averaged over the defect's orientations, multiplied by the concentration, and added to the phonon's other rates. A rate that is given for a frequency is a weighted mean over the phonons within about 12% of it, each scaled to it as the fourth power (or within about 20% and as the square, for the pure crystal's). So near a sharp resonance it can be far from the rate at that very frequency. Mass and bonds interfere, so their separate parts don't add up to the whole. A resonance here is a frequency at which one scattering channel's phase shift rises through an odd multiple of π/2, where that channel scatters as strongly as it can. It may be sharp or very broad, and is counted only if the shift goes on by at least 0.1π before it falls back. The shifts are found with the crystal's spectrum smoothed over about 0.2% of its highest frequency, so a resonance that needs a sharper feature of that spectrum, such as a flat band's edge, isn't counted. In 200 tests on coarser grids of frequencies and wavevectors, 96% gave the same result within 3%. In the others the lowest resonance moved by up to 60%, or was found on only one grid.", "The pure crystal was relaxed in each method, at 0 K and with no thermal expansion. HSE06's was relaxed in r²SCAN with the hybrid's change in the forces and stress added, as found in a supercell of 90 atoms.", "Its harmonic force constants come from moving each atom by ±0.02 Å, in r²SCAN in a supercell of 160 atoms. HSE06's and PBEsol's are those, plus the method's own difference from r²SCAN in 90 atoms. Each supercell has one k-point, away from Γ, and a cutoff of 420 eV. The dipoles' long-range part has VASP's Born charges in PBEsol, and the electronic permittivity in r²SCAN from our DFT code. It's multiplied by 1.05 in HSE06 and 0.91 in PBEsol, as fitted to their distant force constants.", "Its third- and fourth-order constants were fitted to the forces in small, randomly shaken supercells, in r²SCAN and in PBEsol. HSE06 has no fit of its own. It takes r²SCAN's, with the third order multiplied by 0.99, the ratio of the two methods' cubic forces in one shaken supercell.", "The conductivity is the lattice's alone, with three-phonon, four-phonon and natural isotope scattering, and is a mean over directions unless one is named. Relaxation times were summed over a mesh of 2,990 wavevectors, except in the three lowest branches, which our own script summed over 6,000 distinct ones that crowd towards Γ. There the three- and four-phonon rates are interpolated, with the three-phonon ones near Γ calculated on meshes two and four times as fine. For longer waves than were calculated, both are taken to fall as the square of the frequency. What the full solution of the Boltzmann equation adds to the relaxation times' result was taken from a mesh of 126 wavevectors, and the tunnelling between branches was added."], "known_error": "This method missed our pass mark against measurements at 300 K. For 11 impurities that give few free carriers, r²SCAN's added thermal resistivity is typically off by a factor of 1.6, either way, where the mark was 1.5. The worst three are off by 2.5 to 3, and the conductivity itself typically by 22%. Of 21 pairs of their samples that differ clearly, 15 are in the right order. A twelfth impurity gave no result. No oxide is in that check. It's much worse for dopants that give free carriers. For five in Si, 3C-SiC and GaN, the measured added resistivity is typically four times r²SCAN's, and can be far more, probably because the carriers' own scattering is left out. So these values aren't those of a crystal with that many free carriers. The change in the force constants is cut off beyond the nearest atoms, in every method alike. Against r²SCAN's own forces for a frozen sound wave, on ten dopants, that put the bonds' part of the scattering off by about 10% in the middle of the acoustic band, and by a typical factor of 1.5 (2.7 at worst) at the lowest frequencies tested, either way. Against published calculations of 12 defects, r²SCAN's added resistivity is within 40% for nine. For three shallow dopants it's about two to four times smaller than theirs, which we haven't explained."}, "results": {"r²SCAN": {"mean_conductivity_at_300_K_without_free_carriers_W_per_m_K": {"pure": 19.0, "1e17 per cm³": 19.0, "1e18 per cm³": 18.9, "1e19 per cm³": 17.6, "1e20 per cm³": 12.1, "1e21 per cm³": 5.82}, "defects_per_cm3_that_lower_it_by": {"a tenth": 1.4e+19, "half": 2.3e+20}, "with_1e20_defects_per_cm3": {"fall_at_300_K_percent": 36, "added_thermal_resistivity_at_300_K_m_K_per_kW": 30, "conductivity_at_300_K_with_part_of_the_scattering_W_per_m_K": {"the change of mass alone": 19.0, "the change of the bonds alone": 12.1}, "other_conductivities_W_per_m_K": {"along a, at 300 K": {"pure": 14.1, "with_defects": 9.56}, "along b, at 300 K": {"pure": 24.5, "with_defects": 14.7}, "across a and b, at 300 K": {"pure": 18.6, "with_defects": 12.2}, "at 200 K": {"pure": 32.5, "with_defects": 17.2}, "at 400 K": {"pure": 13.6, "with_defects": 9.61}, "at 600 K": {"pure": 8.71, "with_defects": 6.88}, "with boundaries that limit free paths to 20 nm, at 300 K": {"pure": 6.17, "with_defects": 4.38}, "with boundaries that limit free paths to 100 nm, at 300 K": {"pure": 10.2, "with_defects": 6.27}, "with boundaries that limit free paths to 1000 nm, at 300 K": {"pure": 15.0, "with_defects": 8.83}}, "below_which_half_of_the_heat_is_carried_by_relaxation_times_at_300_K": {"frequency_THz": {"pure": 2.3}, "free_path_nm": {"pure": 79}}, "mean_scattering_rates_of_phonons_at_300_K_per_ns": {"1 THz": {"by_the_defects": 3.2, "by_their_mass_alone": 0.00024, "by_their_bonds_alone": 3.2, "in_the_pure_crystal": 16}, "1.5 THz": {"by_the_defects": 24, "by_their_mass_alone": 0.0012, "by_their_bonds_alone": 24, "in_the_pure_crystal": 36}, "2 THz": {"by_the_defects": 140, "by_their_mass_alone": 0.0041, "by_their_bonds_alone": 140, "in_the_pure_crystal": 63}, "3 THz": {"by_the_defects": 190, "by_their_mass_alone": 0.02, "by_their_bonds_alone": 190, "in_the_pure_crystal": 130}, "4 THz": {"by_the_defects": 180, "by_their_mass_alone": 0.074, "by_their_bonds_alone": 180, "in_the_pure_crystal": 210}, "6 THz": {"by_the_defects": 200, "by_their_mass_alone": 2.5, "by_their_bonds_alone": 200, "in_the_pure_crystal": 320}}}, "lowest_resonance": {"frequency_THz": 2.2}, "the_guest's_neighbours": [{"to": "1 O", "distance_Å": 1.28, "stretching_constant_eV_per_Å2": 37.4}, {"to": "2 O", "distance_Å": 1.3, "stretching_constant_eV_per_Å2": 32.4}, {"to": "1 O", "distance_Å": 2.51, "stretching_constant_eV_per_Å2": -1.0}, {"to": "1 Ga", "distance_Å": 2.51, "stretching_constant_eV_per_Å2": 6.2}, {"to": "1 Ga", "distance_Å": 2.54, "stretching_constant_eV_per_Å2": 6.0}, {"to": "1 Ga", "distance_Å": 2.97, "stretching_constant_eV_per_Å2": 1.3}, {"to": "1 Ga", "distance_Å": 5.01, "stretching_constant_eV_per_Å2": 0.7}], "O's_neighbours_in_the_pure_crystal": [{"to": "2 Ga", "distance_Å": 1.84, "stretching_constant_eV_per_Å2": 13.1}, {"to": "1 Ga", "distance_Å": 1.94, "stretching_constant_eV_per_Å2": 6.0}], "principal_stiffnesses_against_moving_that_atom_alone_eV_per_Å2": {"C": [20.3, 68.6, 71.4], "O in the pure crystal": [5.3, 22.5, 25.8]}}, "HSE06": {"mean_conductivity_at_300_K_without_free_carriers_W_per_m_K": {"pure": 16.4, "1e17 per cm³": 16.4, "1e18 per cm³": 16.3, "1e19 per cm³": 15.4, "1e20 per cm³": 11.0, "1e21 per cm³": 5.41}, "defects_per_cm3_that_lower_it_by": {"a tenth": 1.7e+19, "half": 2.8e+20}, "with_1e20_defects_per_cm3": {"fall_at_300_K_percent": 33, "added_thermal_resistivity_at_300_K_m_K_per_kW": 30, "conductivity_at_300_K_with_part_of_the_scattering_W_per_m_K": {"the change of mass alone": 16.4, "the change of the bonds alone": 11.0}, "other_conductivities_W_per_m_K": {"along a, at 300 K": {"pure": 12.1, "with_defects": 8.61}, "along b, at 300 K": {"pure": 20.9, "with_defects": 13.3}, "across a and b, at 300 K": {"pure": 16.3, "with_defects": 11.1}, "at 200 K": {"pure": 27.7, "with_defects": 15.5}, "at 400 K": {"pure": 11.8, "with_defects": 8.68}, "at 600 K": {"pure": 7.61, "with_defects": 6.23}, "with boundaries that limit free paths to 20 nm, at 300 K": {"pure": 5.65, "with_defects": 4.14}, "with boundaries that limit free paths to 100 nm, at 300 K": {"pure": 9.04, "with_defects": 5.86}, "with boundaries that limit free paths to 1000 nm, at 300 K": {"pure": 13.1, "with_defects": 8.15}}, "below_which_half_of_the_heat_is_carried_by_relaxation_times_at_300_K": {"frequency_THz": {"pure": 2.2}, "free_path_nm": {"pure": 74}}, "mean_scattering_rates_of_phonons_at_300_K_per_ns": {"1 THz": {"by_the_defects": 3.6, "by_their_mass_alone": 0.00023, "by_their_bonds_alone": 3.6, "in_the_pure_crystal": 21}, "1.5 THz": {"by_the_defects": 25, "by_their_mass_alone": 0.0011, "by_their_bonds_alone": 26, "in_the_pure_crystal": 47}, "2 THz": {"by_the_defects": 130, "by_their_mass_alone": 0.0041, "by_their_bonds_alone": 140, "in_the_pure_crystal": 82}, "3 THz": {"by_the_defects": 200, "by_their_mass_alone": 0.017, "by_their_bonds_alone": 200, "in_the_pure_crystal": 160}, "4 THz": {"by_the_defects": 200, "by_their_mass_alone": 0.06, "by_their_bonds_alone": 200, "in_the_pure_crystal": 280}, "6 THz": {"by_the_defects": 200, "by_their_mass_alone": 0.91, "by_their_bonds_alone": 200, "in_the_pure_crystal": 380}}}, "lowest_resonance": {"frequency_THz": 2.3}, "the_guest's_neighbours": [{"to": "2 O", "distance_Å": 1.28, "stretching_constant_eV_per_Å2": 37.9}, {"to": "1 O", "distance_Å": 1.29, "stretching_constant_eV_per_Å2": 34.5}, {"to": "2 Ga", "distance_Å": 2.51, "stretching_constant_eV_per_Å2": 6.4}, {"to": "1 Ga", "distance_Å": 2.99, "stretching_constant_eV_per_Å2": 1.4}, {"to": "1 Ga", "distance_Å": 5.01, "stretching_constant_eV_per_Å2": 0.7}], "O's_neighbours_in_the_pure_crystal": [{"to": "2 Ga", "distance_Å": 1.84, "stretching_constant_eV_per_Å2": 12.7}, {"to": "1 Ga", "distance_Å": 1.94, "stretching_constant_eV_per_Å2": 5.4}], "principal_stiffnesses_against_moving_that_atom_alone_eV_per_Å2": {"C": [22.2, 74.0, 76.5], "O in the pure crystal": [5.7, 21.9, 26.0]}}, "PBEsol": {"mean_conductivity_at_300_K_without_free_carriers_W_per_m_K": {"pure": 17.2, "1e17 per cm³": 17.2, "1e18 per cm³": 17.1, "1e19 per cm³": 15.9, "1e20 per cm³": 11.0, "1e21 per cm³": 5.22}, "defects_per_cm3_that_lower_it_by": {"a tenth": 1.4e+19, "half": 2.3e+20}, "with_1e20_defects_per_cm3": {"fall_at_300_K_percent": 36, "added_thermal_resistivity_at_300_K_m_K_per_kW": 33, "conductivity_at_300_K_with_part_of_the_scattering_W_per_m_K": {"the change of mass alone": 17.2, "the change of the bonds alone": 11.0}, "other_conductivities_W_per_m_K": {"along a, at 300 K": {"pure": 12.5, "with_defects": 8.49}, "along b, at 300 K": {"pure": 22.4, "with_defects": 13.5}, "across a and b, at 300 K": {"pure": 16.8, "with_defects": 11.0}, "at 200 K": {"pure": 29.1, "with_defects": 15.4}, "at 400 K": {"pure": 12.3, "with_defects": 8.74}, "at 600 K": {"pure": 7.93, "with_defects": 6.29}, "with boundaries that limit free paths to 20 nm, at 300 K": {"pure": 5.83, "with_defects": 4.17}, "with boundaries that limit free paths to 100 nm, at 300 K": {"pure": 9.48, "with_defects": 5.9}, "with boundaries that limit free paths to 1000 nm, at 300 K": {"pure": 13.8, "with_defects": 8.18}}, "below_which_half_of_the_heat_is_carried_by_relaxation_times_at_300_K": {"frequency_THz": {"pure": 2.2}, "free_path_nm": {"pure": 72}}, "mean_scattering_rates_of_phonons_at_300_K_per_ns": {"1 THz": {"by_the_defects": 4.3, "by_their_mass_alone": 0.00027, "by_their_bonds_alone": 4.3, "in_the_pure_crystal": 18}, "1.5 THz": {"by_the_defects": 34, "by_their_mass_alone": 0.0013, "by_their_bonds_alone": 35, "in_the_pure_crystal": 40}, "2 THz": {"by_the_defects": 190, "by_their_mass_alone": 0.0049, "by_their_bonds_alone": 190, "in_the_pure_crystal": 70}, "3 THz": {"by_the_defects": 180, "by_their_mass_alone": 0.029, "by_their_bonds_alone": 180, "in_the_pure_crystal": 140}, "4 THz": {"by_the_defects": 170, "by_their_mass_alone": 0.082, "by_their_bonds_alone": 170, "in_the_pure_crystal": 230}, "6 THz": {"by_the_defects": 210, "by_their_mass_alone": 4.7, "by_their_bonds_alone": 210, "in_the_pure_crystal": 350}}}, "lowest_resonance": {"frequency_THz": 2.0}, "the_guest's_neighbours": [{"to": "2 O", "distance_Å": 1.29, "stretching_constant_eV_per_Å2": 34.6}, {"to": "1 O", "distance_Å": 1.31, "stretching_constant_eV_per_Å2": 31.0}, {"to": "2 Ga", "distance_Å": 2.51, "stretching_constant_eV_per_Å2": 5.9}, {"to": "1 O", "distance_Å": 2.51, "stretching_constant_eV_per_Å2": -1.0}, {"to": "1 Ga", "distance_Å": 2.99, "stretching_constant_eV_per_Å2": 1.1}, {"to": "1 Ga", "distance_Å": 4.99, "stretching_constant_eV_per_Å2": 0.6}], "O's_neighbours_in_the_pure_crystal": [{"to": "2 Ga", "distance_Å": 1.84, "stretching_constant_eV_per_Å2": 12.2}, {"to": "1 Ga", "distance_Å": 1.94, "stretching_constant_eV_per_Å2": 5.6}], "principal_stiffnesses_against_moving_that_atom_alone_eV_per_Å2": {"C": [18.3, 66.9, 69.3], "O in the pure crystal": [4.6, 20.7, 24.1]}}}, "agreement": "At 300 K, 1e20 of these defects per cm³ lower the mean conductivity by 36% in r²SCAN, 33% in HSE06 and 36% in PBEsol. So the methods agree closely on the added resistivity, whose largest value is 1.10 times the smallest. Beside that of the O that it replaces, the guest's mean stiffness is 199% higher in r²SCAN, 223% higher in HSE06 and 212% higher in PBEsol. In every method the change of the bonds alone scatters more than that of mass. The lowest resonance is at 2.2 THz in r²SCAN, 2.3 THz in HSE06 and 2.0 THz in PBEsol.", "structure": {"host": {"cell_in_Å": {"r²SCAN": {"a": 12.276, "b": 3.047, "c": 5.822, "β": 103.8}, "HSE06": {"a": 12.285, "b": 3.042, "c": 5.807, "β": 103.736}, "PBEsol": {"a": 12.273, "b": 3.049, "c": 5.811, "β": 103.733}}, "sites_in_r²SCAN": [["Ga", "4i", 0.0907, 0.0, 0.295], ["Ga", "4i", 0.3412, 0.0, 0.1853], ["O", "4i", 0.1647, 0.0, 0.6094], ["O", "4i", 0.1733, 0.0, 0.0629], ["O", "4i", 0.4963, 0.0, 0.7561]], "starting_structure": "a measured one from the Crystallography Open Database"}, "the_guest's_place_in_r²SCAN_as_fractions_of_the_cell": [0.271, 0.679, 0.604], "nearby_atoms_in_r²SCAN_in_Å_from_the_guest_with_x_along_a_and_y_in_the_plane_of_a_and_b": [["C", 0.0, 0.0, 0.0], ["O", 0.2, -0.35, 1.22], ["O", 0.9, -0.26, -0.89], ["O", -1.09, 0.67, -0.26], ["Ga", -1.98, -0.7, 1.39], ["O", -1.44, -2.06, 0.08], ["Ga", 2.46, -0.11, 0.6], ["Ga", -1.88, 0.95, -2.04], ["Ga", 1.68, 2.38, 0.59], ["O", 1.11, 2.5, -1.18], ["O", 0.21, 2.43, 1.84], ["Ga", 1.46, 1.11, -2.48], ["O", -1.84, 0.93, 2.51], ["Ga", -1.81, -2.11, -1.73], ["O", -0.41, 0.99, -3.12], ["O", 2.59, -1.93, 0.88]]}, "notes": {"on all the methods": ["These values are for this defect alone, spread at random, with no clusters or precipitates. The higher concentrations may be far more than the crystal can dissolve.", "A charged defect comes with free carriers or with other defects that balance its charge, and their own scattering is left out, as is any heat that carriers conduct. For a shallow dopant, the free carriers can scatter more than the dopant does.", "The charge's pull on the ions is included only within the supercell. In 16 tests in r²SCAN, carrying it on to 11 Å by Coulomb's law typically raised the added resistivity by about 10% (from −4 to +21%), so it's probably a little low here, unless other charges screen that pull. The rates at the lowest frequencies typically rose by half, and at most nearly threefold, while some others fell. In 56 more tests it moved the lowest resonance by over 10% in about a tenth, and at most by a factor of two.", "In r²SCAN the guest has moved 2.9 Å off the site of the O that it replaces, so it isn't a plain substitution, and is more like an interstitial beside a vacancy.", "Spin–orbit coupling is left out.", "In r²SCAN, the added resistivity at 1e20 per cm³ changes by 4% without the finest mesh of wavevectors, by relaxation times, and by 0.76% if the second neighbours' own force constants come from the strain alone.", "One of the pure crystal's shear moduli can be found from its long waves in two ways, which elasticity requires to agree. As speeds of sound, they differ by 8% in r²SCAN, probably from errors in the supercell's most distant force constants. ", "The pure crystal's own force constants and scattering rates were calculated once beforehand, in 1,291 core-hours, which the runs below leave out.", "VASP prints its BRMIX warning once in a charged cell's first, rough run, since that starts from neutral atoms' density. That one is harmless."], "on r²SCAN": ["One distortion of the atoms around the defect is nearly unstable, with 4.7% of its stiffness in the pure crystal. Small errors in the force constants then matter much, so these values are rough."], "on HSE06": ["One distortion of the atoms around the defect is nearly unstable, with 5% of its stiffness in the pure crystal. Small errors in the force constants then matter much, so these values are rough."], "on PBEsol": ["One distortion of the atoms around the defect is nearly unstable, with 4.5% of its stiffness in the pure crystal. Small errors in the force constants then matter much, so these values are rough."]}, "run_times": ["r²SCAN relaxation in VASP, 3 runs (90 atoms): 707 to 1,613 s each on 16 vCPUs (AMD EPYC, Intel Xeon).", "r²SCAN force constants in VASP, 14 runs (90 atoms): 1,321 to 2,709 s each on 16 vCPUs (AMD EPYC, Intel Xeon).", "the change in the force constants, and the supercell's stability, 10 runs: 1 to 2 s each on 4 vCPUs (AMD EPYC, Intel Xeon).", "r²SCAN relaxation in VASP, 3 runs (160 atoms): 1,158 to 1,945 s each on 32 vCPUs (AMD EPYC).", "r²SCAN force constants in VASP, 26 runs (160 atoms): 1,427 to 3,873 s each on 32 vCPUs (AMD EPYC, Intel Xeon).", "the change in the force constants, matched between the supercells, 3 runs: 2 s each on 4 vCPUs (Intel Xeon).", "the T-matrix, and the Boltzmann equation in phono3py, 3 runs: 197 to 238 s each on 16 vCPUs (AMD EPYC, Intel Xeon).", "the scattering's phase shifts, for any resonances, 3 runs: 91 to 104 s each on 16 vCPUs (Intel Xeon).", "HSE06 relaxation in VASP, 4 runs (90 atoms): 627 to 2,544 s each on 32 vCPUs (AMD EPYC, Intel Xeon).", "HSE06 force constants in VASP, 20 runs (90 atoms): 2,225 to 3,893 s each on 32 vCPUs (AMD EPYC, Intel Xeon).", "PBEsol relaxation in VASP (90 atoms): 891 s on 16 vCPUs (AMD EPYC).", "PBEsol force constants in VASP, 3 runs (90 atoms): 2,540 to 4,162 s each on 16 vCPUs (AMD EPYC)."]}